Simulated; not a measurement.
{"formula": "SrAgIrF6", "space_group": "P-31c", "property": "vacancy", "of": {"defect": "Sr vacancy", "charge": 0}, "method": {"name": "r²SCAN supercell, relaxed in a fixed cell", "program": "dft", "known_error": "In 25 pure metals the vacancy's energy was 0.3 eV from the measured one on average and up to 1.1 eV off, and five vacancies other than O's in compounds with a gap were 0.2 to 1.1 eV too low; no alloy or metallic compound was checked, and of magnetic compounds only two oxides, whose O vacancies were 0.3 and 0.9 eV too high."}, "notes": ["Only the neutral defect was calculated, though in a crystal with a gap a charged one may cost less.", "The values leave out spin–orbit coupling.", "The remaining notes are on the crystal's structure and ground state.", "r²SCAN puts Cu's and Ag's filled d levels too high, so such a compound's gap is typically 1 to 2 eV too narrow, and can close.", "With spin–orbit coupling a gap in r²SCAN is usually too narrow, so it needn't be nearer the real one than the gap without."], "caution": "The crystal's structure or ground state is in some doubt; see the notes after the results.", "structure": {"cell": {"a": 6.322, "c": 7.324}, "sites": [["Ag", "2b", 0, 0, 0], ["Sr", "2c", "1/3", "2/3", 0.25], ["Ir", "2d", "2/3", "1/3", 0.25], ["F", "12i", 0.0542, 0.3839, 0.6206]], "relaxed_in": "r²SCAN", "starting_structure": "a calculated one from the Alexandria database"}, "values": {"formation_energy_with_its_atom_put_in_its_element_eV": null, "element_as": null, "change_of_net_moment_muB": null}, "ground_state": {"method": "r²SCAN", "program": "dft", "energy_above_hull_meV_per_atom": 76, "magnetic_order": "none"}, "notes_on_the_results": {"notes": ["Its energy isn't settled. Of the 72 atoms over 5.2 Å away, it moves 23 by more than the 0.5 Å that is allowed. The largest such move is F's 1.41 Å, so the supercell may be too small for it, or the crystal unstable. The crystal itself has a lower form, into which the defect lets it relax. With the atom put back, the supercell of 108 atoms relaxes to 17 meV per atom under the crystal, or 1.82 eV in all. There F has moved furthest, by 1.57 Å, and to within 0.1 Å the space group is P1. In a supercell of 108 atoms that repeats every 10.9 Å, the calculation gave 8.13 eV for the vacancy, against fcc Sr (space group Fm-3m, ferromagnetic in r²SCAN, unlike the real metal; the moments lower that metal by about 8 meV per Sr atom). The vacancy is set against the supercell relaxed without it, which lies 1.82 eV under the undistorted crystal. The cell's net moment changed by 1.00 μB. A lone vacancy's energy in this crystal may be very different, so nothing here counts as a value. A learned potential (PET-OMat) finds the crystal itself ready to distort, as DFT does, so DFT started from the undistorted crystal. There was no general search for other minima, and one may be lower. Three further starting structures for DFT had a new bond between two of the vacancy's anions. One of those gave the lowest form, though those anions moved apart again. Its lead over the other forms may include the crystal's own gain.", "The remaining notes are on the crystal's structure and ground state.", "The crystal's relaxation moved far from the starting structure."]}, "run_times": {"this_property": ["The learned potential PET-OMat, relaxations of a supercell with a vacancy (107 atoms, 1 defect position): 4.3 min on 16 vCPUs (AMD EPYC).", "r²SCAN relaxation in a fixed cell, 9 runs (9 k-points): from 56 s (107 atoms, 8 steps) to 7.6 min (107 atoms, spin-polarised, 13 steps) on 16 vCPUs, summing to 29 min.", "r²SCAN single point, 16 runs: from 54 s to 3.2 min (both of those: 107 atoms, 9 k-points, spin-polarised) on 16 vCPUs, summing to 27 min.", "r²SCAN single point, 2 runs (18 atoms): 19 s (108 k-points) and 35 s (54 k-points) on 4 vCPUs (Intel Xeon).", "Together these used 16 vCPU-hours.", "Its runs, timed or not, include those on the perfect crystal, but not any shared ones behind its element's energy."]}}